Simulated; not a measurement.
{"formula": "Cu2SnF8", "space_group": "C2/m", "property": "electric field gradients and quadrupole couplings", "method": {"name": "r²SCAN+U (U = 3 eV on Cu)", "program": "dft", "known_error": "In our tests on 74 crystals, none a known magnet or with a U, 83 quadrupole couplings lay typically 10% from the measured ones, but small ones can be far off, and in four salts with nearly degenerate d orbitals Fe's Mössbauer splittings were mostly 1.6 to 3 times too large."}, "notes": ["The gradients are for atoms at rest. Vzz is the tensor's principal value of largest size. A coupling is the size of eQVzz/h, for the isotope's tabulated quadrupole moment Q (Stone, IAEA, INDC(NDS)-0833, 2021). A site's number counts its element's sites in the structure's order.", "Spin–orbit coupling is left out, which can move the gradients at and beside Sn. In our tests it moved some heavy elements' by next to nothing, and Bi's in Bi₂Se₃ by over half.", "The gradients are those of the magnetic state, whose order, uneven filling of the orbitals or slight distortion can give a site a gradient or an asymmetry that the structure's symmetry forbids. Where it makes a site's atoms differ, the largest is given. An NQR line leaves out the hyperfine field of that order, which would split it.", "The remaining notes are on the crystal's structure and ground state.", "In our tests on five chlorides and bromides, the gap in r²SCAN with a U was up to 1.5 eV too narrow. We have tested no fluoride, whose gap may be several eV too narrow.", "r²SCAN+U can choose the wrong magnetic order, or give one to a crystal that really has none."], "caution": "The crystal's structure or ground state is in some doubt; see the notes after the results.", "structure": {"cell": {"a": 8.889, "b": 6.815, "c": 4.511, "beta": 92.41}, "sites": [["Cu", "4i", 0.3837, 0, 0.7396], ["Sn", "2a", 0, 0, 0], ["F", "4i", 0.17, 0, 0.7282], ["F", "4i", 0.4075, 0, 0.2514], ["F", "8j", 0.1093, 0.2045, 0.2298]], "relaxed_in": "r²SCAN+U (U = 3 eV on Cu)", "starting_structure": "a calculated one from the Alexandria database"}, "values": {"sites": {"Cu": {"Vzz_1e21_V_per_m2": 23.7, "asymmetry": 0.66, "Vzz_axis": "along a (towards a neighbouring F)", "isotope": "63Cu", "quadrupole_coupling_size_MHz": 126, "highest_NQR_line_MHz": 67.3}, "Sn": {"Vzz_1e21_V_per_m2": 5.69, "asymmetry": 0.28}, "F1": {"Vzz_1e21_V_per_m2": 15.1, "asymmetry": 0.25}, "F2": {"Vzz_1e21_V_per_m2": -9.47, "asymmetry": 0.61}, "F3": {"Vzz_1e21_V_per_m2": 14.6, "asymmetry": 0.17}}}, "ground_state": {"method": "r²SCAN+U", "program": "dft", "energy_above_hull_meV_per_atom": 47, "magnetic_order": "antiferromagnetic"}, "notes_on_the_results": {"notes": ["By Löwdin's projections, Cu's d orbitals hold 9.14 electrons, and dxy + dx²−y² − (dxz + dyz)/2 − dz² is +0.75, with z along the axis of Vzz. These counts move charge from anions to cations, so they compare only between sites with like neighbours, and to about 0.03 electron. A positive imbalance makes Vzz more positive, but uneven p orbitals, which aren't counted, often outweigh it.", "The remaining notes are on the crystal's structure and ground state.", "The electrons with a U may settle in several states, and this is the lowest that a search found in this cell."]}, "run_times": {"this_property": ["r²SCAN+U single point with electric field gradients (22 atoms, 144 k-points, spin-polarised): 23 s on 16 vCPUs (AMD EPYC).", "r²SCAN+U single point (22 atoms, 144 k-points, spin-polarised): 31 s on 16 vCPUs (AMD EPYC).", "Together these used 14 vCPU-minutes."]}}